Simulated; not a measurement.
{"formula": "AgBiF4", "space_group": "I4_1/amd", "property": "band gap", "method": {"name": "HSE06, without phonons or spin–orbit coupling, but for the values that name the coupling", "program": "dft", "known_error": "In our tests on 56 compounds of Tl, Pb or Bi, HSE06 without spin–orbit coupling missed the measured gap by 0.5 eV on average, and was usually too wide."}, "notes": ["HSE06's band edges were sought on its k-mesh, at points where the ground state's bands lie at or near their edges, and where its own levels pointed to a narrower gap. So a place that symmetry doesn't fix is usually taken from those bands, and is only rough.", "The change that spin–orbit coupling makes to the gap is from HSE06 made self-consistent with it.", "In our tests on 16 gaps under 4 eV, HSE06 with the coupling was 0.2 eV narrower than measured on average, and it can be 1 eV narrower in an ionic crystal.", "Coordinates of k are in the reciprocal axes of the conventional cell."], "structure": {"origin_choice": 2, "cell": {"a": 5.708, "c": 11.148}, "sites": [["Ag", "4a", 0, 0.75, 0.125], ["Bi", "4b", 0, 0.25, 0.375], ["F", "16f", 0.2728, 0, 0]], "relaxed_in": "r²SCAN", "starting_structure": "a calculated one from the Open Quantum Materials Database"}, "values": {"band_gap_eV": 4.78, "gap_type": "indirect", "valence_top_at": "Γ", "conduction_bottom_at": "near k = (0.56, 0, 0)", "least_direct_gap_eV": 4.87, "least_direct_gap_at": "near k = (0.56, 0, 0)", "band_gap_with_spin_orbit_eV": 4.14, "least_direct_gap_with_spin_orbit_eV": 4.21}, "ground_state": {"method": "r²SCAN", "program": "dft", "energy_above_hull_meV_per_atom": 17, "band_gap_eV": 3.38, "band_gap_with_spin_orbit_eV": 2.8, "magnetic_order": "none"}, "run_times": {"this_property": ["HSE06 single point with band energies, 2 runs (12 atoms): 11 s (32 k-points, bands at 3 k-points) and 11 s (3×3×3 k-mesh, bands at 2 k-points) on 16 vCPUs (AMD EPYC).", "HSE06+SOC single point with band energies (12 atoms, 3×3×3 k-mesh, bands at 2 k-points): 57 s on 16 vCPUs (AMD EPYC).", "Together these used 21 vCPU-minutes."]}}